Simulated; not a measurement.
{"formula": "NaBa3Ir2O9", "space_group": "P6_3/mmc", "property": "magnetocrystalline anisotropy and orbital moments", "method": {"name": "r²SCAN with spin–orbit coupling, in the projected form, by second variation", "program": "dft", "known_error": "Our tests hardly cover such a crystal, and so don't give its error. r²SCAN has no unique form for spins that can tilt. On 60 random magnets with small cells, in the DFT code but with older PAW data and coarser k-meshes, the spin–orbit part in its multicollinear form, which we trust less, differed from the projected form's by a median of 21%, and had the other sign for 6. In the projected form, second variation came within 10% of self-consistent runs for 56 of the 58 of those that had both."}, "notes": ["These values belong to the calculated collinear order, which may well not be the real one, and another order would have others.", "With so heavy an element, second variation can be a third off a self-consistent result.", "With 4d and 5d ions we have set three insulators against measurements, whose sizes are uncertain by a factor of two or three. For SrRu₂O₆ and NaOsO₃ r²SCAN gave the measured easy axis, but a smaller size, by up to about five times, or fifteen with canting left out. For (NH₄)₂ReF₆, with rubidium standing in for its ammonium, it gave about twice the size that a powder's susceptibility suggests, and the other sign.", "The anisotropy is for 0 K, and includes the dipolar energy. We haven't tested the orbital moments against measurements.", "An element's sites are numbered as they come in the structure.", "The remaining notes are on the crystal's structure and ground state.", "The ground state's two gaps alone don't show whether spin–orbit coupling has inverted the bands.", "With spin–orbit coupling a gap in r²SCAN is usually too narrow, unless the bands are inverted, so it needn't be nearer the real one than the gap without.", "The magnetic orders were compared without spin–orbit coupling, which is strong on Ir, and can change which is lowest.", "r²SCAN can choose the wrong magnetic order, or give one to a crystal that really has none."], "caution": "Some of these results are doubtful; see the notes after them.", "values": {"anisotropy_constant_MJ_per_m3": -46.2, "anisotropy_energy_meV_per_magnetic_atom": -31, "easy_plane_at_right_angles_to": "c", "direction_is_clear_of_the_known_error": null, "orbital_moments_μB": {"spins along c": {"Ir": -0.011, "O1": 0.012, "O2": 0.022}, "spins along a": {"Ir": 0.073, "O1": 0.012, "O2": 0.027}}}, "structure": {"cell": {"a": 5.9, "c": 14.389}, "sites": [["Na", "2a", 0, 0, 0], ["Ba", "2b", 0, 0, 0.25], ["Ba", "4f", "1/3", "2/3", 0.0888], ["Ir", "4f", "1/3", "2/3", 0.6594], ["O", "6h", 0.5111, 0.0222, 0.25], ["O", "12k", 0.1784, 0.3568, 0.5894]], "relaxed_in": "r²SCAN", "starting_structure": "a measured one from the Crystallography Open Database"}, "ground_state": {"method": "r²SCAN", "program": "dft", "energy_above_hull_meV_per_atom": 0, "magnetic_order": "antiferromagnetic", "kind_of_order_is_decided_in_this_method": false}, "notes_on_the_results": {"notes": ["Its anisotropy is larger than any that has been measured without f electrons, so it is probably much too high.", "In the calculated order, spins are parallel out to 2.61 Å, and opposed in all of the Ir–Ir pairs at 5.71 Å and in none at 5.90 Å. The real crystal's pattern can be another.", "These values may be far off, even in sign, since it is an insulator whose Ir has a d orbital of the minority spin that is 69% full.", "Spin–orbit coupling is added to the collinear state by second variation. In r²SCAN the spin moments within atomic spheres are Ir ±0.95, O1 ±0.08, O2 ±0.24 μB. Without spin–orbit coupling, and on a rough k-mesh, the gap is about 0.4 eV.", "The spins come out lying in the plane at right angles to c. Along c they cost 31.29 meV per magnetic atom more, so K = −46.23 MJ/m³.", "In meV per magnetic atom, the energy along a less that along c is made of −31.29 from spin–orbit coupling in second variation and −0.01 from the dipolar fields between the atoms (without a sample's shape). Half the change in each element's spin–orbit energy is Na +0.00, Ba +1.23, Ir −36.92, O −0.26. That splits what two elements cause together equally between them, and would add up to the first part if second order were exact.", "Orbital moments are means over a site's atoms, projected on orthogonalised (Löwdin) atomic orbitals, in second variation, and positive where parallel to the atom's spin.", "The dipolar part is summed over the spin density of the run without spin–orbit coupling. It leaves out each atom's field on itself, taking an atom to be all the points that lie nearest to it.", "In its projected form, r²SCAN sees the spin density only along the direction that is being tested, so a tilt of the spins away from that direction has no exchange field.", "The finest k-mesh has 400 points, with a smearing of 0.05 eV. The directions are compared by their free energies at that smearing. The PAW data and the cutoff, of 627 eV, are the defaults of the DFT code.", "The remaining notes are on the crystal's structure and ground state.", "The magnetic order is undecided, since the states that were compared may fill their orbitals differently.", "Against the structure on which the magnetic orders were first compared, the lowest one's relaxation shifts atoms by up to 0.06 Å.", "Without a U, the gap in r²SCAN of a compound with moments on an open d shell can be several times too narrow."]}, "run_times": {"this_property": ["r²SCAN single point (30 atoms, 50 k-points, spin-polarised): 83 s on 8 vCPUs (Intel Xeon).", "NumPy and SciPy, dipolar sum over the spin density: 57 s on 8 vCPUs (Intel Xeon).", "r²SCAN single point with force-theorem magnetic anisotropy, continued from the converged state, 2 runs (30 atoms, 50 k-points, spin-polarised): 2.5 min and 7.8 min (400-point k-mesh for the non-self-consistent bands) on 8 vCPUs (Intel Xeon).", "Together these used 1.7 vCPU-hours."]}}